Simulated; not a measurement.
{"property": "core-level binding energies and their shifts (XPS)", "surface": "amorphous Al₂O₃ with 7.2 OH per nm²", "species": "Mo(NtBu)2(NMe2)2 (bis(tert-butylimido)bis(dimethylamido)molybdenum), after a reaction on the surface. It has become C12H31MoN4 (with H from the slab, bonded to the surface's O). Within the slab 1 Al–O and 1 O–H bonds opened.", "structure_from": "r²SCAN+rVV10 in our DFT code relaxed it, after a search with a learned potential. That search was for the whole adsorbate and met this product on the way, so other products may lie lower, and the barrier to it wasn't calculated. In that functional it lies at -2.15 eV from the clean slab and the free adsorbate.", "series": ["Core levels of the products of the adsorption of compounds of Mo on amorphous Al₂O₃ with 7.2 OH per nm², changing the ligands", "Core levels of the products of the adsorption of Mo(NtBu)2(NMe2)2 on hydroxylated amorphous oxides, changing the oxide"], "slab": "The slab was cut from a glass that the learned potential PET-MAD-S 1.6 quenched from the melt, and that r²SCAN+rVV10 relaxed to zero stress. Its lower part is held, and carries three split water molecules. That potential placed the water, and annealed the slab, and r²SCAN+rVV10 then chose among several forms. The cell holds 2 copies of that patch, and the counts and areas in its description are for one. Here its cell has 72 Al, 122 O, 58 H, Mo, 12 C and 4 N in all, on 2.22 nm², which makes 0.45 of the added species per nm². This is one patch of 1.1 nm² of one glass, whose sites differ from each other and from other patches'. The clean face is metastable, as a rearranged form of a slab of 111 atoms lies about 1.0 eV lower in r²SCAN+rVV10.", "definition": "A binding energy is the energy that takes one electron out of that atom's core shell, with the other electrons relaxed and the nuclei held, as in the main line of an X-ray photoelectron spectrum (XPS). It counts from the clean face's vacuum level, with the substrate's own lines held where they are on the clean face, as spectra are aligned in practice. A measured spectrum counts from the sample's Fermi level, and so lies several eV lower, so it's the distances between the lines here, the substrate's included, that compare with one. A shift is this line less the other, so that a positive one is a higher binding energy. Its initial-state part is the change in the depth of the shell's Kohn–Sham level without a hole, and its final-state part is the rest, which is negative where the hole is better screened. Satellites, multiplets and vibrations are left out.", "method": "Plane-wave PAW DFT in VASP 6.6.1, in r²SCAN, HSE06 and PBEsol, all on that one structure, with a cutoff of 450 eV, real-space projectors, Gaussian smearing of 0.05 eV, the Γ point, and the Coulomb kernel cut off across the vacuum. The PAW files are Al_GW, O, H, Mo_sv, C and N_GW. Each energy is the difference of two self-consistent total energies, with and without the hole (ΔSCF). The hole is spherical and has no spin, and the rest of the core is frozen. The runs have no spin. The electron leaves the slab. Our own classical correction turns the thin slab, with a hole in every cell, into a thick solid with one hole. It treats the hole as a charge in a layered dielectric (after Komsa and Pasquarello, Phys. Rev. Lett. 110, 095505, 2013), whose permittivity is the slab's own answer to a field in r²SCAN. With a hole the bands' fillings are held, with few or no empty bands, so VASP's warnings of too few bands and of their order are expected. The energy is minimised until a step gains under 3 meV, or for at most 16 steps (twice, if those still gain over 30), in PBEsol from the ground state's orbitals, and then in each other functional from the last one's. That aims at the state which grows out of the ground state, though where the hole pulls an empty level down, electrons can drift into it. Charges are Bader's, from critic2, and count the hole's own. They're only a rough guide to a shift, since a hole makes its atom's basin swell, and the border between two atoms of one element moves easily. So a species' gain of Bader electrons overstates what the hole draws from the slab, most of all where its atom is bonded to the surface. A bond here is a distance within about 0.4 Å of the sum of two covalent radii.", "scale": "", "known_errors": "Our lab check was on OH, water and small molecules on oxides, half of them on TiO₂. r²SCAN missed 14 measured shifts between two lines of one element in one sample by 0.30 eV on average, or 11% of their mean size (HSE06 by 0.31 eV and PBEsol by 0.29 eV), and by 1.1 at most, and had the right sign in 14 of the 14 of 0.2 eV or more. It missed 4 distances between lines of unlike elements by 0.34 eV on average, or 0.16% (HSE06 by 0.26 eV and PBEsol by 0.53 eV), and by 0.5 at most. That met our own marks. It had no case like this one, with such a species on this sort of substrate, so these values' errors may be larger. A transition metal's own line in a compound is less sure: r²SCAN missed 6 measured shifts of Ti, Cr, Fe and Co between gases by 0.45 eV on average, or 18% (HSE06 by 0.30 eV). The scale of Mo and Al is set in a metallic crystal, and carries over to other materials less well. On such scales r²SCAN's binding energies of gases were off from measurements by -0.1 to +0.1 eV for Sn, -1.2 to -0.3 eV for Ti, -1.1 to -0.3 eV for Cr, +0.3 to +0.4 eV for Fe and +0.2 to +0.9 eV for Co (at most 0.3%), and no other element was tested. A distance between such a line and another element's has that error too, and shifts between like compounds should be surer. On the molecules by which we chose the PAW files, r²SCAN's shifts differed on average from those of all-electron PySCF, whose whole core relaxes, by 0.17 eV for Mo (3%; 4 molecules; 0.04 eV in the final-state part alone), 0.04 eV for N (1%; 8 molecules; 0.02 eV in the final-state part alone), 0.05 eV for C (1%; 10 molecules; 0.03 eV in the final-state part alone), 0.03 eV for O (2%; 8 molecules; 0.05 eV in the final-state part alone) and 0.15 eV for Al (6%; 6 molecules; 0.09 eV in the final-state part alone). In tests on a few insulators and semiconductors, a line moved by 0.03 eV on average and 0.16 at most with the holes twice as far apart, at the same coverage (21 holes, in PBEsol); by 0.03 eV on average and 0.10 at most with a thicker slab (9 holes, in PBEsol); by 0.01 eV on average and 0.08 at most with a finer k-mesh (15 holes, in PBEsol); by 0.03 eV on average and 0.13 at most with a cutoff of 600 eV and exact projectors (9 holes, in r²SCAN). Between our thin slabs of one compound, the distance of the substrate's own lines from each other varies by up to about 0.4 eV (0.7 in SrTiO₃). No shift of a surface species from a free molecule was checked against measurements, and such a one also has the error of the face's vacuum level. The lines are for this coverage, and include the field of the species in the other cells. In three PBEsol tests outside metals, a quarter of the coverage moved a line by 0.14 to 0.37 eV, or 14 to 27% of the species' change to the vacuum level. A line also depends on its structure: bonds 0.02 Å shorter moved one molecule's Hf 4f by 0.22 eV.", "substrate": {"about": "Its own lines are of a hole on one atom near the clean slab's middle, which is only 5 Å under its outermost atoms, moved by their initial-state shifts to the mean of that element's atoms there.", "binding_energy_eV": {"Al 2p3/2": {"r²SCAN": 79.2, "HSE06": 79.16, "PBEsol": 78.93}, "O 1s": {"r²SCAN": 536.03, "HSE06": 535.99, "PBEsol": 536.04}}, "standard_deviation_of_those_atoms'_levels_in_r²SCAN_eV": {"Al": 0.38, "O": 0.44}, "electronic_permittivity_in_the_slab's_middle_in_r²SCAN": 2.8, "change_of_the_vacuum_level_from_the_clean_face's_in_r²SCAN_eV": -0.78}, "lines": [{"line": "Mo 3d5/2", "atom": "Mo1", "which_is": "Mo in C12H31MoN4, bonded to 4 N, and to O of the surface", "atoms_like_it_with_itself": 1, "bond_lengths_ang": {"N": [1.75, 1.75, 2.03, 2.25], "surface O": [2.16]}, "height_over_the_clean_face's_outermost_heavy_atom_ang": 1.3, "binding_energy_eV": {"r²SCAN": 235.97, "HSE06": 236.56, "PBEsol": 235.57}, "shifts": [{"from": "free Mo(NtBu)2(NMe2)2's Mo bonded to 4 N", "eV": {"r²SCAN": 0.8, "HSE06": 0.8, "PBEsol": 0.74}, "initial-state_part_in_r²SCAN_eV": 1.38, "final-state_part_in_r²SCAN_eV": -0.58}], "in_r²SCAN": {"bader_charge_without_and_with_the_hole_e": [2.25, 1.92], "species'_gain_of_bader_electrons_with_the_hole": 0.15, "correction_for_the_hole's_images_already_included_eV": 2.0}}, {"line": "N 1s", "atom": "N2", "which_is": "N in C12H31MoN4, bonded to H, 2 C and Mo", "atoms_like_it_with_itself": 1, "bond_lengths_ang": {"H": [1.03], "C": [1.47, 1.47], "Mo": [2.25]}, "hydrogen_bonds": ["donated to O, 1.82 Å from the H"], "height_over_the_clean_face's_outermost_heavy_atom_ang": 0.2, "binding_energy_eV": {"r²SCAN": 405.04, "HSE06": 405.18, "PBEsol": 405.08}, "shifts": [{"from": "free Mo(NtBu)2(NMe2)2's N bonded to 2 C and Mo", "eV": {"r²SCAN": 1.98, "HSE06": 2.05, "PBEsol": 1.83}, "initial-state_part_in_r²SCAN_eV": 2.11, "final-state_part_in_r²SCAN_eV": -0.13}], "in_r²SCAN": {"bader_charge_without_and_with_the_hole_e": [-1.21, -1.22], "species'_gain_of_bader_electrons_with_the_hole": 0.11, "correction_for_the_hole's_images_already_included_eV": 1.89}}, {"line": "C 1s", "atom": "C3", "which_is": "C in C12H31MoN4, bonded to 3 H and N", "atoms_like_it_with_itself": 3, "bond_lengths_ang": {"H": [1.09, 1.1, 1.1], "N": [1.46]}, "height_over_the_clean_face's_outermost_heavy_atom_ang": 0.6, "binding_energy_eV": {"r²SCAN": 290.6, "HSE06": 290.63, "PBEsol": 290.53}, "shifts": [{"from": "free Mo(NtBu)2(NMe2)2's C bonded to 3 H and N", "eV": {"r²SCAN": -0.16, "HSE06": -0.15, "PBEsol": -0.21}, "initial-state_part_in_r²SCAN_eV": 0.65, "final-state_part_in_r²SCAN_eV": -0.81}], "in_r²SCAN": {"bader_charge_without_and_with_the_hole_e": [0.4, -0.77], "species'_gain_of_bader_electrons_with_the_hole": 0.07, "range_of_the_like_atoms'_initial-state_shifts_from_this_one_eV": [-0.04, 0.16], "correction_for_the_hole's_images_already_included_eV": 1.91}}, {"line": "C 1s", "atom": "C4", "which_is": "C in C12H31MoN4, bonded to 3 H and N", "atoms_like_it_with_itself": 1, "bond_lengths_ang": {"H": [1.09, 1.09, 1.1], "N": [1.47]}, "height_over_the_clean_face's_outermost_heavy_atom_ang": 0.9, "binding_energy_eV": {"r²SCAN": 291.55, "HSE06": 291.61, "PBEsol": 291.43}, "shifts": [{"from": "free Mo(NtBu)2(NMe2)2's C bonded to 3 H and N", "eV": {"r²SCAN": 0.79, "HSE06": 0.83, "PBEsol": 0.69}, "initial-state_part_in_r²SCAN_eV": 1.38, "final-state_part_in_r²SCAN_eV": -0.59}], "in_r²SCAN": {"bader_charge_without_and_with_the_hole_e": [0.3, -0.8], "species'_gain_of_bader_electrons_with_the_hole": 0.07, "correction_for_the_hole's_images_already_included_eV": 1.91}}, {"line": "N 1s", "atom": "N5", "which_is": "N in C12H31MoN4, bonded to 2 C and Mo", "atoms_like_it_with_itself": 1, "bond_lengths_ang": {"C": [1.46, 1.46], "Mo": [2.03]}, "hydrogen_bonds": ["accepted from O, 1.97 Å from the H"], "height_over_the_clean_face's_outermost_heavy_atom_ang": 0.9, "binding_energy_eV": {"r²SCAN": 403.38, "HSE06": 403.43, "PBEsol": 403.53}, "shifts": [{"from": "free Mo(NtBu)2(NMe2)2's N bonded to 2 C and Mo", "eV": {"r²SCAN": 0.31, "HSE06": 0.3, "PBEsol": 0.29}, "initial-state_part_in_r²SCAN_eV": 1.0, "final-state_part_in_r²SCAN_eV": -0.69}], "in_r²SCAN": {"bader_charge_without_and_with_the_hole_e": [-1.2, -1.17], "species'_gain_of_bader_electrons_with_the_hole": 0.11, "correction_for_the_hole's_images_already_included_eV": 1.94}}, {"line": "N 1s", "atom": "N6", "which_is": "N in C12H31MoN4, bonded to C and Mo", "atoms_like_it_with_itself": 2, "bond_lengths_ang": {"C": [1.44], "Mo": [1.75]}, "height_over_the_clean_face's_outermost_heavy_atom_ang": 2.3, "binding_energy_eV": {"r²SCAN": 402.75, "HSE06": 402.89, "PBEsol": 402.88}, "shifts": [{"from": "free Mo(NtBu)2(NMe2)2's N bonded to C and Mo", "eV": {"r²SCAN": 0.67, "HSE06": 0.7, "PBEsol": 0.6}, "initial-state_part_in_r²SCAN_eV": 1.24, "final-state_part_in_r²SCAN_eV": -0.57}], "in_r²SCAN": {"bader_charge_without_and_with_the_hole_e": [-1.1, -1.05], "species'_gain_of_bader_electrons_with_the_hole": 0.11, "range_of_the_like_atoms'_initial-state_shifts_from_this_one_eV": [0.0, 0.11], "correction_for_the_hole's_images_already_included_eV": 1.98}}, {"line": "C 1s", "atom": "C7", "which_is": "C in C12H31MoN4, bonded to N and 3 C", "atoms_like_it_with_itself": 2, "bond_lengths_ang": {"N": [1.44], "C": [1.53, 1.53, 1.53]}, "height_over_the_clean_face's_outermost_heavy_atom_ang": 3.5, "binding_energy_eV": {"r²SCAN": 291.49, "HSE06": 291.62, "PBEsol": 291.55}, "shifts": [{"from": "free Mo(NtBu)2(NMe2)2's C bonded to N and 3 C", "eV": {"r²SCAN": 0.5, "HSE06": 0.52, "PBEsol": 0.44}, "initial-state_part_in_r²SCAN_eV": 0.98, "final-state_part_in_r²SCAN_eV": -0.48}], "in_r²SCAN": {"bader_charge_without_and_with_the_hole_e": [0.44, -0.68], "species'_gain_of_bader_electrons_with_the_hole": 0.08, "range_of_the_like_atoms'_initial-state_shifts_from_this_one_eV": [0.0, 0.05], "correction_for_the_hole's_images_already_included_eV": 2.07}}, {"line": "C 1s", "atom": "C8", "which_is": "C in C12H31MoN4, bonded to 3 H and C", "atoms_like_it_with_itself": 6, "bond_lengths_ang": {"H": [1.09, 1.09, 1.09], "C": [1.53]}, "height_over_the_clean_face's_outermost_heavy_atom_ang": 4.3, "binding_energy_eV": {"r²SCAN": 290.4, "HSE06": 290.45, "PBEsol": 290.38}, "shifts": [{"from": "free Mo(NtBu)2(NMe2)2's C bonded to 3 H and C", "eV": {"r²SCAN": 0.52, "HSE06": 0.53, "PBEsol": 0.46}, "initial-state_part_in_r²SCAN_eV": 0.94, "final-state_part_in_r²SCAN_eV": -0.42}], "in_r²SCAN": {"bader_charge_without_and_with_the_hole_e": [0.06, -1.07], "species'_gain_of_bader_electrons_with_the_hole": 0.07, "range_of_the_like_atoms'_initial-state_shifts_from_this_one_eV": [-0.29, 0.1], "correction_for_the_hole's_images_already_included_eV": 2.11}}, {"line": "O 1s", "atom": "O9", "which_is": "surface O bonded to H and Al, and to Mo of the species", "atoms_like_it_with_itself": 1, "bond_lengths_ang": {"H": [0.96], "Al": [1.89], "species Mo": [2.16]}, "height_over_the_clean_face's_outermost_heavy_atom_ang": -0.6, "binding_energy_eV": {"r²SCAN": 536.95, "HSE06": 536.96, "PBEsol": 536.96}, "shifts": [{"from": "the substrate's own line", "eV": {"r²SCAN": 0.92, "HSE06": 0.97, "PBEsol": 0.91}, "initial-state_part_in_r²SCAN_eV": 0.69, "final-state_part_in_r²SCAN_eV": 0.23}], "in_r²SCAN": {"bader_charge_without_and_with_the_hole_e": [-1.38, -0.89], "correction_for_the_hole's_images_already_included_eV": 1.86}}, {"line": "Al 2p3/2", "atom": "Al10", "which_is": "surface Al bonded to 4 O", "atoms_like_it_with_itself": 1, "bond_lengths_ang": {"O": [1.74, 1.78, 1.8, 1.8]}, "height_over_the_clean_face's_outermost_heavy_atom_ang": -3.0, "binding_energy_eV": {"r²SCAN": 79.34, "HSE06": 79.31, "PBEsol": 79.12}, "shifts": [{"from": "the substrate's own line", "eV": {"r²SCAN": 0.14, "HSE06": 0.15, "PBEsol": 0.19}, "initial-state_part_in_r²SCAN_eV": 0.03, "final-state_part_in_r²SCAN_eV": 0.11}], "in_r²SCAN": {"bader_charge_without_and_with_the_hole_e": [2.48, 2.93], "correction_for_the_hole's_images_already_included_eV": 1.69}}, {"line": "O 1s", "atom": "O11", "which_is": "surface O bonded to 2 Al", "atoms_like_it_with_itself": 1, "bond_lengths_ang": {"Al": [1.7, 1.72]}, "height_over_the_clean_face's_outermost_heavy_atom_ang": -4.9, "binding_energy_eV": {"r²SCAN": 534.6, "HSE06": 534.54, "PBEsol": 534.67}, "shifts": [{"from": "the substrate's own line", "eV": {"r²SCAN": -1.43, "HSE06": -1.45, "PBEsol": -1.37}, "initial-state_part_in_r²SCAN_eV": -1.31, "final-state_part_in_r²SCAN_eV": -0.12}], "in_r²SCAN": {"bader_charge_without_and_with_the_hole_e": [-1.64, -0.91], "correction_for_the_hole's_images_already_included_eV": 1.63}}, {"line": "O 1s", "atom": "O12", "which_is": "surface O bonded to 2 Al", "atoms_like_it_with_itself": 1, "bond_lengths_ang": {"Al": [1.74, 1.79]}, "hydrogen_bonds": ["accepted from N, 1.82 Å from the H"], "height_over_the_clean_face's_outermost_heavy_atom_ang": -2.4, "binding_energy_eV": {"r²SCAN": 535.35, "HSE06": 535.3, "PBEsol": 535.44}, "shifts": [{"from": "the substrate's own line", "eV": {"r²SCAN": -0.68, "HSE06": -0.69, "PBEsol": -0.6}, "initial-state_part_in_r²SCAN_eV": -0.46, "final-state_part_in_r²SCAN_eV": -0.22}], "in_r²SCAN": {"bader_charge_without_and_with_the_hole_e": [-1.62, -0.92], "correction_for_the_hole's_images_already_included_eV": 1.72}}], "agreement_of_the_functionals": {"shifts_whose_sign_they_agree_on": 12, "shifts_whose_sign_they_disagree_on": 0, "their_mean_span": "0.09 eV, or 12% of the shifts' mean size"}, "clean_face's_top_atoms'_binding_energies_in_r²SCAN_eV": ["O bonded to H and 2 Al, 1.3 Å deep: 537.32", "O bonded to H and 2 Al, 2.4 Å deep: 537.54", "Al bonded to 5 O, 1.4 Å deep: 79.40", "Al bonded to 5 O, 3.2 Å deep: 79.84", "O bonded to H and Al, 0.0 Å deep: 536.31", "O bonded to H and Al, 0.5 Å deep: 537.19", "O bonded to H and 3 Al, 2.9 Å deep: 537.35", "Al bonded to 6 O, 2.8 Å deep: 79.67", "O bonded to 3 Al, 2.8 Å deep: 535.97", "O bonded to 3 Al, 2.8 Å deep: 536.76", "Al bonded to 4 O, 3.0 Å deep: 79.31", "O bonded to 2 Al, 2.5 Å deep: 535.84"], "structure": {"about": "In Å, with z along the outward normal. The atoms with lines are numbered, and the rest of the species and the slab's nearest atoms follow.", "cell_ang": [[14.947, 0.0, 0.0], [-0.473, 14.837, 0.0], [0.0, 0.0, 27.0]], "atoms": ["Mo1 0.00 0.00 0.00", "N2 0.81 -1.81 -1.05", "C3 -1.44 2.59 -0.71", "C4 0.52 -3.09 -0.39", "N5 -0.14 1.98 -0.40", "N6 -1.37 -0.45 0.98", "C7 -2.05 -0.70 2.23", "C8 -2.21 0.64 2.96", "O9 -1.09 -0.18 -1.86", "Al10 -0.47 -3.16 -4.33", "O11 -1.94 -4.91 -6.16", "O12 -0.01 -1.59 -3.74", "H 0.32 -1.80 -1.96", "C -3.43 -1.29 1.90", "C -1.24 -1.68 3.08", "H -2.79 1.34 2.35", "H -1.23 1.08 3.16", "H -2.73 0.49 3.91", "H -3.32 -2.22 1.33", "H -3.98 -1.50 2.81", "H -4.01 -0.59 1.29", "H -0.26 -1.26 3.29", "H -1.11 -2.62 2.54", "H -1.75 -1.88 4.02", "C 2.79 -1.33 2.42", "C 2.49 0.11 1.98", "C 2.07 0.94 3.20", "C 3.75 0.72 1.34", "N 1.40 0.10 1.03", "H 1.89 -1.80 2.82", "H 3.16 -1.92 1.58", "H 3.56 -1.32 3.19", "H 1.82 1.96 2.90", "H 1.19 0.50 3.67", "H 2.88 0.98 3.92", "H 4.06 0.16 0.45", "H 4.57 0.70 2.05", "H 3.58 1.76 1.06", "C 2.24 -1.69 -1.39", "H 2.42 -0.75 -1.92", "H 2.85 -1.67 -0.49", "H 2.57 -2.52 -2.02", "H -0.56 -3.20 -0.29", "H 0.97 -3.10 0.60", "H 0.94 -3.91 -0.98", "C 0.63 2.97 0.35", "H -2.07 1.92 -1.30", "H -1.29 3.51 -1.29", "H -1.98 2.84 0.21", "H 1.65 2.62 0.53", "H 0.17 3.17 1.33", "H 0.67 3.91 -0.20", "H -2.03 -0.10 -1.66", "Al -1.67 -3.42 -6.92", "Al -1.43 -6.51 -6.53", "O 0.82 -4.36 -4.04", "Al -0.74 0.05 -3.70", "O -0.30 -2.67 -6.06", "O -2.11 -3.69 -3.83", "H 0.26 1.73 -2.32", "H 2.91 2.06 -1.19", "Al 0.86 -1.17 -5.82", "O 5.09 -1.12 -1.28", "H 1.92 3.93 -2.26", "H -0.60 -5.73 -1.61", "O -0.59 0.03 -5.58", "H -2.74 5.54 -1.06", "O 1.11 4.30 -2.66", "O -2.51 0.82 -3.74", "O 3.82 -3.95 -3.78", "O 0.28 1.58 -3.30", "H 4.44 -2.63 -3.92", "O -3.16 -2.47 -6.41", "O -1.21 3.65 -4.03", "H 5.54 -1.94 -1.06", "O -2.93 -7.50 -6.38"]}, "run_times": ["the ground state of a slab in VASP, in PBEsol and then r²SCAN and then HSE06, with its answer to a field (269 atoms): 4,541 s on 16 vCPUs (AMD EPYC).", "a core hole of a slab in VASP, in PBEsol and then r²SCAN and then HSE06, 12 runs (269 atoms): 3,708 to 5,313 s each on 16 vCPUs (AMD EPYC)."]}